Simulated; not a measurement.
{"formula": "MnTi2SbO8", "space_group": "Cmmm", "property": "lattice thermal conductivity", "of": {"temperature_K": 600}, "method": {"name": "the phonons' Boltzmann equation with three-phonon, four-phonon and isotope scattering but none by spins, and wave-like tunnelling between branches, on forces from r²SCAN+U", "program": "The DFT code, phono3py 4.13 and FourPhonon 1.3, with our own scripts for the force constants", "known_error": "In our test of r²SCAN near 300 K on 7 crystals with such strongly damped phonons, it was typically a factor of 1.4 from the measured value, and mostly too low. None of those was a metal or a magnet, or held hydrogen."}, "notes": ["The crystal is taken as perfectly ordered, and any mixing of its elements on one kind of site, as in a solid solution, would usually lower the conductivity, and greatly if their masses differ widely.", "The conductivity is a mean over directions, for the perfect lattice as it is at 0 K, whether or not that survives to this temperature.", "The force constants were fitted to the forces in 58 randomly displaced supercells, with Born charges found by perturbation theory with PBEsol+U, on the crystal as relaxed in that, with a U of 3.9 eV on Mn.", "The strongest bonds set the cubic forces' share, which says little of a loosely held atom.", "The carriers' medians are weighted by the heat that each mode carries, and that of the free path needn't be the product of the other two. These medians follow whichever modes still carry the heat, so more scattering can raise them.", "Branches are counted from the lowest at each wavevector.", "The phonons' mesh has 686 wavevectors, and a listed mode's share of the heat is that of all its equivalent wavevectors together. The modes nearest Γ also stand for the longer waves that the mesh misses, so their shares, and those of the lowest frequencies, depend on the mesh.", "Tunnelling between branches is in the conductivity, and is left out of the shares of the heat and of the medians.", "An element's sites are numbered in the order in which the structure lists them.", "The heat capacity and the diffusivity too are the vibrations' alone.", "Wavevectors q are in the reciprocal axes of the conventional cell.", "The values leave out spin–orbit coupling.", "The remaining notes are on the crystal's structure and ground state.", "In our tests on oxides, the gap in r²SCAN with a U missed measured ones by 0.5 eV on average, and was about as often too wide as too narrow.", "r²SCAN+U can choose the wrong magnetic order, or give one to a crystal that really has none."], "caution": "Some of these results are doubtful; see the notes after them.", "structure": {"cell": {"a": 6.547, "b": 6.652, "c": 5.97}, "sites": [["Mn", "2a", 0, 0, 0], ["Ti", "4l", 0, 0.5, 0.2388], ["Sb", "2d", 0, 0, 0.5], ["O", "4i", 0, 0.3161, 0], ["O", "4j", 0, 0.3038, 0.5], ["O", "8o", 0.1946, 0, 0.2475]], "relaxed_in": "r²SCAN+U (U = 1.7 eV on Mn and 1.4 eV on Ti)", "starting_structure": "a calculated one from the Alexandria database"}, "values": {"conductivity_W_per_m_K": 5.1, "conductivity_by_axis_W_per_m_K": {"a": 4.8, "b": 4.3, "c": 6.2}, "isotopically_pure_conductivity_W_per_m_K": 5.1, "conductivity_in_100_nm_grains_W_per_m_K": 4.4, "conductivity_by_axis_within_one_100_nm_grain_W_per_m_K": {"a": 4.2, "b": 3.4, "c": 5.5}, "frequency_below_which_heat_is_carried_in_100_nm_grains_cm-1": {"50%": 134, "90%": 353}, "percent_of_heat_by_the_lowest_three_branches_in_100_nm_grains": 52, "lattice_thermal_diffusivity_mm2_per_s": 1.5, "isochoric_heat_capacity_MJ_per_m3_K": 3.5, "heat_carriers": {"median_free_path_nm": 6.0, "median_speed_km_per_s": 3.7, "median_lifetime_ps": 1.6, "percent_of_heat_capacity_that_carries_half_the_heat": 1.9}, "frequency_below_which_heat_is_carried_cm-1": {"50%": 112, "90%": 319}, "percent_of_heat_by_frequency_cm-1": {"0 to 50": 15, "50 to 100": 31, "100 to 150": 17, "150 to 200": 13, "200 to 250": 8, "250 to 300": 5, "300 to 350": 3, "350 to 400": 2, "400 to 450": 2, "over 450": 4}, "percent_of_heat_by_branch": {"1": 29, "2": 18, "3": 13, "4": 6, "5": 5, "6": 5, "7 to 36": 24}, "modes_that_carry_the_most_heat": [{"branch": 1, "at": "q = (0, 1/7, 0)", "equivalent_wavevectors": 2, "frequency_cm-1": 22, "speed_km_per_s": 3.0, "lifetime_ps": 110, "percent_of_heat": 3.9}, {"branch": 1, "at": "q = (1/7, 0, 0)", "equivalent_wavevectors": 2, "frequency_cm-1": 20, "speed_km_per_s": 2.8, "lifetime_ps": 80, "percent_of_heat": 2.5}, {"branch": 3, "at": "q = (0, 1/7, 1/7)", "equivalent_wavevectors": 4, "frequency_cm-1": 90, "speed_km_per_s": 8.3, "lifetime_ps": 4.8, "percent_of_heat": 2.4}, {"branch": 3, "at": "q = (0, 0, 1/7)", "equivalent_wavevectors": 2, "frequency_cm-1": 75, "speed_km_per_s": 9.3, "lifetime_ps": 5.9, "percent_of_heat": 2.3}, {"branch": 2, "at": "q = (0, 1/7, 0)", "equivalent_wavevectors": 2, "frequency_cm-1": 30, "speed_km_per_s": 4.1, "lifetime_ps": 33, "percent_of_heat": 2.2}, {"branch": 1, "at": "q = (1/7, 0, 1/7)", "equivalent_wavevectors": 4, "frequency_cm-1": 39, "speed_km_per_s": 3.9, "lifetime_ps": 19, "percent_of_heat": 2.1}, {"branch": 2, "at": "q = (0, 0, 1/7)", "equivalent_wavevectors": 2, "frequency_cm-1": 33, "speed_km_per_s": 4.2, "lifetime_ps": 20, "percent_of_heat": 1.6}, {"branch": 1, "at": "q = (1/7, 1/7, 1/7)", "equivalent_wavevectors": 8, "frequency_cm-1": 56, "speed_km_per_s": 4.2, "lifetime_ps": 6.3, "percent_of_heat": 1.5}], "heat_capacity_weighted_anharmonic_linewidth_percent_of_frequency": 6.1, "cubic_forces_at_classical_thermal_displacements_percent_of_harmonic": 19, "four_phonon_percent_of_heat_carrying_phonons_scattering": 12, "tunnelling_percent_of_conductivity": 19}, "ground_state": {"method": "r²SCAN+U", "program": "dft", "energy_above_hull_meV_per_atom": 7, "magnetic_order": "antiferromagnetic"}, "notes_on_the_results": {"notes": ["The forces are those of the antiferromagnetic state that was calculated, at 0 K. Its spins or orbitals then have less symmetry than the crystal, so the fit averages the force constants over their domains, and misses the harmonic forces by 2.3%. Heat that the spins carry is left out, and so is their scattering of phonons. That scattering would lower the lattice's part, above all where the spins are disordered. In our test at 300 K, MnF₂, MnO and MnTe, and NiO and Fe₂O₃ with a U, came out at 0.7 to 1.4 times their measured conductivities, but Cr₂O₃ at 3.4 times.", "The conductivity would be 14% higher without four-phonon scattering, and 1% lower in the relaxation-time approximation.", "Our own correction for the longest sound waves, which phono3py's mesh samples poorly, gives 9% of the conductivity.", "The grains' walls are taken to scatter every phonon. The conductivity in grains includes 0.96 W/(m K) of tunnelling, which was calculated again with the walls' scattering added to the modes' widths. The values by axis within one grain include tunnelling.", "Tunnelling isn't calculated again for the mean values without four-phonon scattering and with one isotope of each element, but is held at 0.96 W/(m K).", "By the fitted force constants, the lowest optical mode at Γ is 111 cm⁻¹, moving the atoms mostly along b, with 99% of its kinetic energy on Ti; and the lowest mode of the waves that double the cell, at q = (0, 0, 1/2), is 88 cm⁻¹, moving the atoms mostly along a, with 62% of its kinetic energy on Sb, 26% on O (17% on O3) and 11% on Ti. A mode can be low because its atoms are heavy, so these shares needn't show which atom is held most loosely.", "At 600 K its phonons are strongly damped. Heat then also shifts their frequencies, which is left out, and can change the value by a third or more.", "A separate calculation of its harmonic spectrum, by frozen waves, found no imaginary mode at its own wavevectors."]}, "run_times": {"this_property": ["Drawing of randomly displaced supercells: 3 s on 4 vCPUs (Intel Xeon).", "r²SCAN+U single point, 62 runs (spin-polarised): from 20 s (72 atoms, 2×2×2 k-mesh) to 4.8 min (120 atoms, 2×2×2 k-mesh) on 16 vCPUs, summing to 84 min.", "PBEsol+U single point, 4 runs (24 atoms, spin-polarised): from 8 s (24 k-points, light settings) to 24 s (32 k-points) on 4 vCPUs (Intel Xeon), summing to 54 s.", "PBEsol+U single point (24 atoms, 144 k-points, spin-polarised): 21 s on 16 vCPUs (Intel Xeon).", "PBEsol+U search for the lowest filling of the orbitals, 2 runs (24 atoms, 12 k-points, spin-polarised, light settings): 6 to 7 s each on 4 vCPUs (Intel Xeon).", "PBEsol+U relaxation (24 atoms, 32 k-points, spin-polarised, 6 steps): 20 s on 16 vCPUs (Intel Xeon).", "PBEsol+U single point with band energies, 3 runs (24 atoms, 144 k-points, spin-polarised): from 20 s (bands at 10 k-points) to 26 s (bands at 42 k-points) on 16 vCPUs (Intel Xeon), summing to 67 s.", "PBEsol+U DFPT permittivity and Born charges with their ground state (24 atoms, 96 k-points, further k-points of its own for the field's response, spin-polarised): 3.7 min on 16 vCPUs (Intel Xeon).", "phono3py and FourPhonon, phonon Boltzmann transport with three-phonon scattering and randomly sampled four-phonon processes, after a fit of force constants to given forces (12 atoms, 686 three-phonon q-points): 2.7 min on 16 vCPUs (AMD EPYC).", "Together these used 25 vCPU-hours."]}}